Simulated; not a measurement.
{"formula": "Ca2La4As3N2", "space_group": "I4/mmm", "property": "orbital make-up of the electronic states", "method": {"name": "r²SCAN+rVV10, with Löwdin's projections of the states", "program": "our DFT code", "known_error": "In our tests on 61 crystals, our DFT code and VASP agreed within 0.05 eV on a centre and 1 point on a share nine times in ten, but another choice of orbitals often changes a share by 10 to 60% of itself, and typically moves a centre by 0.1 eV, or by 0.3 for an early metal's d and 0.7 for a metal's p."}, "notes": ["Our DFT code projects the states on free atoms' orbitals, made orthogonal by Löwdin's method, and our own script averages over energy, so counts and shares are approximate.", "A shell's centre is the mean energy of the middle 80% of its filled states, over all its element's atoms, and its marks are the means around their 10% and 90% points. Its count includes its share of the bonds, so a formally empty shell has one too.", "What a shell has below the lowest energy that is counted, as in the 2s bands of N, O and F, is left out, so its count can be short.", "Energies are from the Fermi level, and states are counted down to −12 eV, or −17 for As 4s. A shell may have gaps between its marks, so its centre is a mean and needn't be a level. Weight in a distant band can pull a mark far out, and the centre too.", "Densities of states are of both spins, and are converged to about 5%, except beside narrow peaks and in dips. Those at the Fermi level are averaged over about 0.1 eV, so beside a steep edge they take in its tail.", "The rest of the states lies in shells that aren't named, such as most elements' outer s, or in no orbital, as between the atoms. Most metals' empty p shells aren't projected on, so their neighbours' counts and shares take in part of that weight.", "The empty d shell of Ca is projected on for the shares, and not for the counts.", "The d shells of Ca and La are wide enough to take in part of the neighbours' states, so their weight in the filled states and at the Fermi level can be too high.", "The f shell of La is empty in the free atom, so its count is mixed in from other states, and its weight in the filled states and at the Fermi level depends much on the projection."], "structure": {"cell": {"a": 4.846, "c": 24.048}, "sites": [["Ca", "4e", 0, 0, 0.298], ["La", "8g", 0, 0.5, 0.0869], ["As", "2a", 0, 0, 0], ["As", "4e", 0, 0, 0.1759], ["N", "4e", 0, 0, 0.3951]], "relaxed_in": "r²SCAN+rVV10", "starting_structure": "a calculated one from the Alexandria database"}, "values": {"filled_shells": {"La 5d": {"electrons_per_atom": 1.7, "centre_eV": -2.84, "lower_mark_eV": -6.4, "upper_mark_eV": -0.9}, "La 4f": {"electrons_per_atom": 0.2, "centre_eV": -2.2, "lower_mark_eV": -3.7, "upper_mark_eV": -1.2}, "As 4s": {"electrons_per_atom": 1.6, "centre_eV": -10.39, "lower_mark_eV": -10.7, "upper_mark_eV": -10.1}, "As 4p": {"electrons_per_atom": 4.2, "centre_eV": -2.37, "lower_mark_eV": -3.4, "upper_mark_eV": -1.6}, "N 2p": {"electrons_per_atom": 4.0, "centre_eV": -2.78, "lower_mark_eV": -3.8, "upper_mark_eV": -1.7}}, "states_at_the_fermi_level_per_eV_per_atom": 0.25, "mean_states_per_eV_per_atom_in_ranges_from_the_fermi_level": {"−1.5 to 0 eV": 0.13, "−0.3 to 0 eV": 0.21, "0 to 0.3 eV": 0.26, "0 to 1.5 eV": 0.41}, "shares_at_the_fermi_level_percent": {"La 5d": 74, "As 4p": 10, "La 4f": 7, "Ca 3d": 3, "N 2p": 2, "the rest": 5}, "states_at_the_fermi_level_per_eV_per_atom_of_its_element": {"Ca 3d": 0.034, "La 5d": 0.51, "La 4f": 0.045, "As 4s": 0.001, "As 4p": 0.088, "N 2p": 0.023}}, "ground_state": {"method": "r²SCAN+rVV10", "program": "our DFT code", "energy_above_hull_meV_per_atom": 101, "magnetic_order": "none"}, "notes_on_the_results": {"notes": ["Within 1.5 eV of the Fermi level the density of states, per eV and atom and averaged over about 0.1 eV, is highest (0.91) at the upper end of that range. Unaveraged, it is under 0.002, as in a gap or a very light band, from about −1.09 to −0.69 eV."]}, "run_times": {"this_property": ["Our DFT code, r²SCAN+rVV10 single point with density of states, 2 runs (11 atoms, 8×8×8 k-mesh, 14×14×14 k-mesh for the density of states): 68 s to 1.9 min each on 16 vCPUs (Intel Xeon).", "Of these, the runs added for the analysis of the shells (methods run: r²SCAN+rVV10) used 30 vCPU-minutes.", "Of these, the runs added for the analysis of the Fermi level (methods run: r²SCAN+rVV10) used 18 vCPU-minutes.", "A calculation may also rest on runs that weren't added for it."]}}